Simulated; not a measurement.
{"formula": "Zr3Si", "space_group": "P4_2/n", "property": "Bader charges", "method": {"name": "r²SCAN, with Bader's analysis of the density", "program": "our DFT code", "known_error": "In our tests on over 100 crystals, our DFT code's and VASP's mean charges of an element differed by 0.01 e in the median, and by about 0.3 e at most, in perchlorates, where our DFT code's match a calculation with all the electrons."}, "notes": ["Sites are numbered by element in the order of the structure's list, and are given only where an element's atoms differ by 0.05 e or more.", "A Bader charge is not an oxidation state: in a salt it's usually smaller, and in an alloy it also counts how the atoms share the space.", "Our own script averages the atoms' charges, and gives any maximum of the density on a bond between two like atoms of a non-metal or metalloid to those atoms.", "Electrons between the atoms, as in an electride, count as an atom's unless the density has a maximum there."], "values": {"mean_charges_e": {"Zr": 0.73, "Si": -2.18}, "charges_of_unlike_sites_e": {"Zr1": 0.61, "Zr2": 0.98, "Zr3": 0.6}, "mean_basin_volumes_Å3": {"Zr": 19.2, "Si": 25.1}}, "structure": {"origin_choice": 2, "cell": {"a": 11.025, "c": 5.443}, "sites": [["Zr", "8g", 0.0338, 0.5706, 0.2404], ["Zr", "8g", 0.1121, 0.2224, 0.0275], ["Zr", "8g", 0.1417, 0.6678, 0.7179], ["Si", "8g", 0.0448, 0.2078, 0.5374]], "relaxed_in": "r²SCAN", "starting_structure": "a calculated one from the Materials Project"}, "ground_state": {"method": "r²SCAN", "program": "our DFT code", "energy_above_hull_meV_per_atom": 24, "magnetic_order": "none"}, "run_times": {"this_property": ["Our DFT code, r²SCAN single point with Bader charges (32 atoms, 160 k-points): 69 s on 16 vCPUs (AMD EPYC)."]}}